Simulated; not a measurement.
{"formula": "CsKAu4P2", "space_group": "I-4m2", "property": "relaxed structure and formation energy", "method": {"name": "r²SCAN+rVV10", "program": "dft"}, "notes": ["The values with spin–orbit coupling rest on a further run, with no atom moved. All the others leave it out.", "The hull is built from a list of measured and predicted phases of these elements, in the same method. Most of those were relaxed by a learned potential and then loosely by DFT, which in a few left the potential's cell as it was.", "In our tests the cohesive energies of 22 transition metals missed by 0.4 eV per atom on average, and a compound carries its elements' errors in proportion.", "A label such as P1 counts that element's sites, in the structure's order.", "The formation energy is relative to bcc Cs, bcc K, fcc Au and black P (measured enthalpies usually start from red P or else from white P, which lies higher).", "Our list of phases has no other structure of this formula, so none was compared.", "With spin–orbit coupling a gap in r²SCAN+rVV10 is usually too narrow, so it needn't be nearer the real one than the gap without."], "caution": "Some of these results are doubtful; see the notes after them.", "values": {"formation_energy_eV_per_atom": -0.381, "energy_above_hull_meV_per_atom": 49, "cohesive_energy_eV_per_atom": 3.39, "band_gap_eV": 0.93, "gap_is_direct": true, "least_direct_gap_eV": 0.93, "density_g_per_cm3": 6.82, "volume_Å3_per_atom": 31.11, "magnetic_order": "none", "formation_energy_with_spin_orbit_eV_per_atom": -0.378, "band_gap_with_spin_orbit_eV": 0.78, "least_direct_gap_with_spin_orbit_eV": 0.78, "dimensions_of_bonding": 3, "is_polar": false, "nearest_neighbours_Å": {"Au–P": 2.32, "K–Au": 3.73, "Cs–Au": 3.76}, "neighbours": {"Cs": "8 Au at 3.76 Å, 4 P at 4.14 Å and 4 K at 4.66 Å [4 more P at 4.66 Å]", "K": "8 Au at 3.73 Å and 4 Cs at 4.66 Å", "Au": "2 P at 2.32 and 2.34 Å (179° apart), 2 Au at 2.90 and 2.96 Å, 2 K at 3.73 Å and 2 Cs at 3.76 Å", "P1": "4 Au at 2.34 Å and 4 Cs at 4.14 Å", "P2": "4 Au at 2.32 Å"}, "lowest_mixture_of_other_formulas": [{"formula": "CsAu2P", "space_group": "Cmcm", "share_of_atoms": 0.5, "formation_energy_eV_per_atom": -0.45, "structure_is_by_analogy": true}, {"formula": "KAu2P", "space_group": "P4/nmm", "share_of_atoms": 0.5, "formation_energy_eV_per_atom": -0.41, "structure_is_from": "our own calculations"}], "energy_above_that_mixture_meV_per_atom": 49}, "structure": {"cell": {"a": 5.853, "c": 14.529}, "sites": [["Cs", "2a", 0, 0, 0], ["K", "2c", 0, 0.5, 0.25], ["Au", "8i", 0.2475, 0, 0.3735], ["P", "2b", 0, 0, 0.5], ["P", "2d", 0, 0.5, 0.75]], "relaxed_in": "r²SCAN+rVV10", "before_relaxation": {"source": "a calculated one from the Open Quantum Materials Database", "space_group": "I-4", "cell": {"a": 6.181, "c": 14.188}, "sites": [["Cs", "2a", 0, 0, 0], ["K", "2c", 0, 0.5, 0.25], ["Au", "8g", 0.0167, 0.2463, 0.6271], ["P", "2b", 0, 0, 0.5], ["P", "2d", 0, 0.5, 0.75]]}}, "notes_on_the_results": {"notes": ["DFT reaches this structure both by itself and after a learned potential has taken the relaxation's first steps. No distortion of lower symmetry was looked for, except any that an order of spins or orbitals brings, so the crystal may be unstable against one.", "The crystal's relaxation began in space group I-4 with 8 atoms in the primitive cell, and ended within 0.03 Å of the higher symmetry of space group I-4m2.", "No moments survive from a start with parallel spins.", "The band gap is direct, at Γ.", "At its size, the gap in r²SCAN+rVV10 is typically 20 to 40% too narrow, by our tests, and can be under half the real one."], "on_the_method": {"known_error": "On compounds with a large volume per atom in our tests, it missed measured formation enthalpies by 0.06 eV per atom and volumes by 1.7% on average. Its competing phases and elements may have used any of our builds. Put on one zero, their energies agreed within 0.13 meV per atom in nine of ten, but about one magnetic run in fifty ended in another state."}}, "run_times": {"relaxation_and_ground_state": ["The learned potential PET-MAD, first guess at the structure, which DFT may not use (8 atoms): 9 s on 4 vCPUs (Intel Xeon).", "r²SCAN+rVV10 single point, 3 runs (8 atoms): from 15 s (75 k-points) to 18 s (32 k-points, spin-polarised) on 4 vCPUs (Intel Xeon), summing to 51 s.", "r²SCAN+rVV10 relaxation, 2 runs (8 atoms, 32 k-points): 27 s (5 steps) and 53 s (10 steps) on 4 vCPUs (Intel Xeon).", "r²SCAN+rVV10 relaxation (8 atoms, 147 k-points, 6 steps): 15 s on 16 vCPUs (Intel Xeon).", "r²SCAN+rVV10 single point with band energies (8 atoms, 128 k-points, bands at 84 k-points): 12 s on 16 vCPUs (Intel Xeon).", "r²SCAN+rVV10 single point with band energies, 3 runs (8 atoms, 128 k-points): from 19 s (bands at 5 k-points) to 30 s (bands at 23 k-points) on 4 vCPUs (Intel Xeon), summing to 71 s.", "r²SCAN+rVV10+SOC single point with band energies, 2 runs (8 atoms, 75 k-points): 13 s (bands at 7 k-points) and 28 s (with a search for the band edges over many further k-points) on 16 vCPUs (Intel Xeon).", "Together these used 32 vCPU-minutes."]}}